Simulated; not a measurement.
{"formula": "V4ZnGeN2", "space_group": "P-6m2", "property": "electric field gradients and quadrupole couplings", "method": {"name": "r²SCAN", "program": "dft", "known_error": "In our tests on 74 crystals, none a known magnet or with a U, 83 quadrupole couplings lay typically 10% from the measured ones, but small ones can be far off, and in four salts with nearly degenerate d orbitals Fe's Mössbauer splittings were mostly 1.6 to 3 times too large."}, "notes": ["The gradients are for atoms at rest. Vzz is the tensor's principal value of largest size. A coupling is the size of eQVzz/h, for the isotope's tabulated quadrupole moment Q (Stone, IAEA, INDC(NDS)-0833, 2021). A site's number counts its element's sites in the structure's order.", "The gradients are those of the magnetic state, whose order, uneven filling of the orbitals or slight distortion can give a site a gradient or an asymmetry that the structure's symmetry forbids. Where it makes a site's atoms differ, the largest is given. An NQR line leaves out the hyperfine field of that order, which would split it."], "caution": "Some of these results are doubtful; see the notes after them.", "structure": {"cell": {"a": 2.946, "c": 12.542}, "sites": [["V", "2g", 0, 0, 0.3389], ["V", "2h", "1/3", "2/3", 0.1707], ["Zn", "1a", 0, 0, 0], ["Ge", "1d", "1/3", "2/3", 0.5], ["N", "2i", "2/3", "1/3", 0.2535]], "relaxed_in": "r²SCAN", "starting_structure": "a calculated one from the Open Quantum Materials Database"}, "values": {"sites": {"V1": {"Vzz_1e21_V_per_m2": -1.16, "asymmetry": 0.0, "Vzz_axis": "along c", "isotope": "51V", "quadrupole_coupling_size_MHz": 1.46, "highest_NQR_line_MHz": 0.312}, "V2": {"Vzz_1e21_V_per_m2": -0.47, "asymmetry": 0.0, "Vzz_axis": "along c", "isotope": "51V", "quadrupole_coupling_size_MHz": 0.595, "highest_NQR_line_MHz": 0.127}, "Zn": {"Vzz_1e21_V_per_m2": -9.07, "asymmetry": 0.0, "isotope": "67Zn", "quadrupole_coupling_size_MHz": 26.8, "highest_NQR_line_MHz": 8.03}, "Ge": {"Vzz_1e21_V_per_m2": -18.6, "asymmetry": 0.0, "isotope": "73Ge", "quadrupole_coupling_size_MHz": 88.1, "highest_NQR_line_MHz": 14.7}, "N": {"Vzz_1e21_V_per_m2": 0.03}}}, "ground_state": {"method": "r²SCAN", "program": "dft", "energy_above_hull_meV_per_atom": 83, "magnetic_order": "antiferromagnetic"}, "notes_on_the_results": {"notes": ["At V2, a coarser mesh of k-points changes the gradient by 5%.", "By Löwdin's projections, V1's d orbitals hold 3.93 electrons, and dxy + dx²−y² − (dxz + dyz)/2 − dz² is −0.12, with z along the axis of Vzz; V2's d orbitals hold 3.96 electrons, and dxy + dx²−y² − (dxz + dyz)/2 − dz² is −0.17, with z along the axis of Vzz. These counts move charge from anions to cations, so they compare only between sites with like neighbours, and to about 0.03 electron. A positive imbalance makes Vzz more positive, but uneven p orbitals, which aren't counted, often outweigh it.", "At Zn, Ge and N, a coarser mesh of k-points may change the gradient by up to a quarter, or by 0.04 × 10²¹ V/m² where it is small.", "At N the asymmetry comes out as 0.00, and 14N's coupling and highest NQR line as 0.016 and 0.012 MHz. Only Vzz is given as a value, and it shows only that the gradient is near zero, since in a metal so small a one may be mostly the k-mesh's noise.", "The remaining notes are on the crystal's structure and ground state.", "DFT often gives a metal weak moments that the real one lacks, so this one's may not be real."]}, "run_times": {"this_property": ["r²SCAN single point with electric field gradients, 2 runs (16 atoms, spin-polarised): 54 s (578 k-points) and 2.0 min (1,452 k-points) on 16 vCPUs (AMD EPYC).", "r²SCAN single point (16 atoms, 600 k-points, spin-polarised): 96 s on 16 vCPUs (AMD EPYC).", "Together these used 72 vCPU-minutes."]}}